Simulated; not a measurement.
{"formula": "Cu3VSeS3", "space_group": "R3m", "property": "surface energy and band edges", "of": {"face": "(0 2 -2 1)", "terminations": ["V, with 2 S at 0.72 Å beneath it as cut", "3 Cu, with S at 0.62 Å beneath it as cut"]}, "method": {"name": "r²SCAN on a slab, with HSE06 for the band edges that are marked so", "program": "dft", "known_error": "In our tests on ten faces, ionisation energies were on average 0.4 eV off in HSE06 and 0.8 in r²SCAN, and up to 1.1 and 1.7 too low (MgO), and seven faces' affinities 0.3 and 0.4 eV off on average, and up to 0.9 and 1.2; the surface energy is untested."}, "notes": ["The band edges given are the crystal's own.", "The surface stress is rough: in our test on one face of a metal, it went from 0.8 to 1.9 N/m with the mesh and the thickness.", "The cut breaks 3.9 Cu–S (2.29 Å), 2.0 Cu–Se (2.42 Å) and 2.0 V–S (2.20 Å) bonds per nm², besides 5.9 Cu–V (2.70 to 2.73 Å) contacts, for the two new faces together.", "The slab's two sides differ, so its energy and stress are their means, and any pair of numbers is in the order of the terminations.", "The slab is bare and stoichiometric. A learned potential (PET-OMat) chose its cut and starting positions, from which r²SCAN relaxed it, with its middle held. A reconstruction may have been missed.", "The remaining notes are on the crystal's structure and ground state.", "r²SCAN puts Cu's and Ag's filled d levels too high, so such a compound's gap is typically 0.6 to 1.1 eV too narrow, and can close."], "caution": "Some of these results are doubtful; see the notes after them.", "structure": {"cell": {"a": 7.747, "c": 9.223}, "sites": [["Cu", "9b", 0.1639, 0.8361, 0], ["V", "3a", 0, 0, 0.169], ["Se", "3a", 0, 0, 0.4227], ["S", "9b", 0.1788, 0.8212, 0.7544]], "relaxed_in": "r²SCAN", "starting_structure": "a guess, made by putting other elements into another crystal's structure, and relaxing or resizing it with learned potentials", "slab": {"atoms": 48, "thickness_A": 18.9, "surface_cell": {"a": 7.6, "b": 7.6, "gamma": 118.7}}}, "values": {"mean_surface_energy_J_per_m2": 0.67, "ionisation_energy_eV": [4.39, 5.9], "electron_affinity_eV": [3.28, 4.78], "ionisation_energy_hse06_eV": [4.47, 6.66], "electron_affinity_hse06_eV": [2.56, 4.75], "work_function_eV": [4.32, 5.83], "mean_tensile_surface_stress_averaged_over_directions_N_per_m": 0.3, "outer_atoms_move_out_from_slab_middle_A": [{"V": -0.07}, {"Cu": -0.37}]}, "ground_state": {"method": "r²SCAN", "program": "dft", "energy_above_hull_meV_per_atom": 0, "magnetic_order": "none"}, "notes_on_the_results": {"notes": ["The slab has next to no gap, because its faces have states of their own or charge passes between them. Moments or a larger reconstruction could open a gap and lower the energy.", "HSE06 was run on a mesh that is coarse for a slab with no gap, so its band edges are less sure.", "HSE06 changes the step in potential across the face by 0.4 eV, far more than usual, so its band edges are less sure."]}, "run_times": {"this_property": ["The learned potential PET-OMat, first guess at the structure, which DFT may not use (8 atoms): 10 s on 4 vCPUs (AMD EPYC).", "The learned potential PET-OMat, screening and relaxations of candidate slabs, 3 runs (at most 128 atoms): from 75 s (1 face) to 3.5 min (12 faces) on 16 vCPUs (AMD EPYC), summing to 6.3 min.", "r²SCAN single point, 15 runs: from 8 s (16 atoms, 112 k-points) to 99 s (48 atoms, 64 k-points, cell with vacuum) on 16 vCPUs (AMD EPYC), summing to 12 min.", "r²SCAN single point, 9 runs: from 7 s (8 atoms, 72 k-points) to 81 s (8 atoms, 1,200 k-points) on 4 vCPUs (AMD EPYC), summing to 5.5 min.", "r²SCAN relaxation in a fixed cell, 8 runs (cell with vacuum): from 28 s (32 atoms, 25 k-points, 4 steps) to 72 s (48 atoms, 25 k-points, 5 steps) on 16 vCPUs (AMD EPYC), summing to 6.3 min.", "r²SCAN single point with band energies, 3 runs (cell with vacuum): from 57 s (48 atoms, 49 k-points, bands at 7 k-points) to 2.3 min (64 atoms, 16 k-points, bands at 16 k-points) on 16 vCPUs (AMD EPYC), summing to 5.2 min.", "r²SCAN single point with band energies, 2 runs (8 atoms, bands at 1 k-point): 6 s (54 k-points) and 7 s (108 k-points) on 4 vCPUs (AMD EPYC).", "HSE06 single point with band energies (8 atoms, 108 k-points, bands at 4 k-points): 37 s on 16 vCPUs (AMD EPYC).", "HSE06 single point, 3 runs (9 k-points, cell with vacuum): from 1.7 min (32 atoms) to 4.0 min (48 atoms) on 16 vCPUs (AMD EPYC), summing to 7.8 min.", "Together these used 10 vCPU-hours.", "These runs were for 4 cuts of its faces together."]}}